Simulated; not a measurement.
{"formula": "Hf4MnZn3", "space_group": "P4/mmm", "property": "electric field gradients and quadrupole couplings", "method": {"name": "r²SCAN", "program": "dft", "known_error": "In our tests on 74 crystals, 83 quadrupole couplings of various elements lay typically 10% from the measured ones, and within 25% four times in five, though small ones can be far off."}, "notes": ["The gradients are for atoms at rest. Vzz is the tensor's principal value of largest size. A coupling is the size of eQVzz/h, for the isotope's tabulated quadrupole moment Q (Stone, IAEA, INDC(NDS)-0833, 2021). A site's number counts its element's sites in the structure's order.", "Spin–orbit coupling is left out, which can move the gradients at and beside Hf. In our tests it moved some heavy elements' by next to nothing, and Bi's in Bi₂Se₃ by over half."], "values": {"sites": {"Hf1": {"Vzz_1e21_V_per_m2": 3.66, "asymmetry": 0.0, "isotope": "177Hf", "quadrupole_coupling_size_MHz": 298, "highest_NQR_line_MHz": 63.8}, "Hf2": {"Vzz_1e21_V_per_m2": 2.37, "asymmetry": 0.0, "isotope": "177Hf", "quadrupole_coupling_size_MHz": 193, "highest_NQR_line_MHz": 41.4}, "Mn": {"Vzz_1e21_V_per_m2": 1.3, "asymmetry": 0.0, "Vzz_axis": "along c", "isotope": "55Mn", "quadrupole_coupling_size_MHz": 10.4, "highest_NQR_line_MHz": 3.12}, "Zn1": {"Vzz_1e21_V_per_m2": 0.12, "asymmetry": 0.0, "isotope": "67Zn", "quadrupole_coupling_size_MHz": 0.353, "highest_NQR_line_MHz": 0.106}, "Zn2": {"Vzz_1e21_V_per_m2": 0.06, "asymmetry": 0.0, "isotope": "67Zn", "quadrupole_coupling_size_MHz": 0.172, "highest_NQR_line_MHz": 0.052}}}, "structure": {"cell": {"a": 3.236, "c": 13.121}, "sites": [["Hf", "2g", 0, 0, 0.114], ["Hf", "2g", 0, 0, 0.3717], ["Mn", "1c", 0.5, 0.5, 0], ["Zn", "1d", 0.5, 0.5, 0.5], ["Zn", "2h", 0.5, 0.5, 0.2442]], "relaxed_in": "r²SCAN", "starting_structure": "a calculated one from the Alexandria database"}, "ground_state": {"method": "r²SCAN", "program": "dft", "energy_above_hull_meV_per_atom": 21, "magnetic_order": "none"}, "notes_on_the_results": {"notes": ["By Löwdin's projections, Mn's d orbitals hold 6.01 electrons, and dxy + dx²−y² − (dxz + dyz)/2 − dz² is −0.02, with z along the axis of Vzz. These counts move charge from anions to cations, so they compare only between sites with like neighbours, and to about 0.03 electron. A positive imbalance makes Vzz more positive, but uneven p orbitals, which aren't counted, often outweigh it.", "At Hf1, Hf2, Zn1 and Zn2, a coarser mesh of k-points may change the gradient by up to a quarter, or by 0.04 × 10²¹ V/m² where it is small."]}, "run_times": {"this_property": ["r²SCAN single point with electric field gradients (8 atoms, 2,888 k-points): 13 s on 16 vCPUs (AMD EPYC).", "r²SCAN single point with electric field gradients (8 atoms, 1,350 k-points): 47 s on 4 vCPUs (AMD EPYC).", "r²SCAN single point (8 atoms, 676 k-points): 32 s on 4 vCPUs (AMD EPYC).", "Together these used 8.7 vCPU-minutes."]}}